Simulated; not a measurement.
{"formula": "AgAuGa2S4", "space_group": "I-4", "property": "phonon spectrum", "method": {"name": "harmonic phonons by finite displacements in r²SCAN", "program": "Our DFT code for the forces and phonopy 4.13 for the interpolation, with our own scripts for the force constants and sums", "known_error": "In our tests of r²SCAN, 11 of 136 crystals with a measured structure had an imaginary mode, and in 7 crystals whose lowest mode was at 20i to 73i cm⁻¹, VASP's lay within 9 cm⁻¹ of it."}, "notes": ["The force constants are from frozen waves at 4 distinct wavevectors, on a superlattice that is at least 11 Å across.", "The LO–TO splitting is from Born charges and ε∞ found by perturbation theory in our DFT code with r²SCAN.", "The optical frequencies at Γ are without the shift of the longitudinal modes.", "The zone's boundary is listed only where a wave doubles the cell.", "The dispersion's lines are in the reciprocal axes of the conventional cell, and run from Γ up to the wave that doubles the primitive cell. A point with * is interpolated, which is least sure for the lowest branches, and can make a real mode imaginary. At ζ = 0 the longitudinal modes have their shift for that direction.", "A negative frequency is an imaginary one.", "Wavevectors q are in the reciprocal axes of the conventional cell.", "The values leave out spin–orbit coupling.", "The remaining notes are on the crystal's structure and ground state.", "r²SCAN puts Cu's and Ag's filled d levels too high, so such a compound's gap is typically 0.6 to 1.1 eV too narrow, and can close."], "caution": "Some of these results are doubtful; see the notes after them.", "structure": {"cell": {"a": 5.699, "c": 10.501}, "sites": [["Ag", "2a", 0, 0, 0], ["Au", "2c", 0, 0.5, 0.25], ["Ga", "2b", 0, 0, 0.5], ["Ga", "2d", 0, 0.5, 0.75], ["S", "8g", 0.2142, 0.2479, 0.6261]], "relaxed_in": "r²SCAN", "starting_structure": "a calculated one from the Open Quantum Materials Database"}, "values": {"has_imaginary_modes": true, "most_imaginary_frequency_cm-1": -26, "most_imaginary_at": "Γ", "highest_frequency_cm-1": 387, "optical_frequencies_at_gamma_cm-1": [-26, -20, -20, 60, 84, 84, 151, 151, 182, 199, 221, 221, 255, 293, 308, 308, 324, 353, 356, 357, 357], "highest_longitudinal_frequency_at_gamma_cm-1": 387, "frequencies_at_zone_boundary_cm-1": {"q = (0, 0, 1)": [-18, -9, -9, 49, 49, 51, 88, 88, 133, 141, 153, 153, 216, 216, 217, 236, 305, 313, 323, 323, 351, 351, 369, 374], "q = (1/2, 0, 1/2)": [-18, 9, 19, 45, 57, 61, 81, 96, 118, 144, 152, 163, 197, 222, 238, 238, 283, 309, 324, 336, 351, 356, 364, 367], "q = (1/2, 1/2, 0)": [-14, 12, 19, 41, 48, 48, 84, 91, 123, 130, 160, 170, 204, 214, 231, 241, 294, 297, 325, 334, 349, 354, 363, 363]}, "dispersion_cm-1": {"(ζ, 0, 0)": {"ζ = 0": [-26, -20, -17, 0, 0, 0, 60, 84, 86, 151, 152, 182, 199, 221, 228, 255, 293, 308, 324, 331, 353, 356, 357, 374], "ζ = 1/4*": [-21, -17, -6, 34, 41, 55, 67, 87, 90, 144, 154, 177, 198, 226, 227, 249, 288, 307, 323, 336, 351, 357, 359, 371], "ζ = 1/2*": [-18, 15, 17, 45, 57, 62, 83, 97, 112, 136, 154, 171, 193, 226, 236, 238, 284, 307, 323, 340, 349, 357, 364, 367], "ζ = 3/4*": [-18, 10, 15, 49, 53, 55, 87, 95, 128, 137, 152, 164, 198, 221, 227, 240, 295, 308, 322, 335, 350, 354, 368, 370], "ζ = 1": [-18, -9, -9, 49, 49, 51, 88, 88, 133, 141, 153, 153, 216, 216, 217, 236, 305, 313, 323, 323, 351, 351, 369, 374]}, "(ζ, ζ, 0)": {"ζ = 0": [-26, -20, -17, 0, 0, 0, 60, 84, 86, 151, 152, 182, 199, 221, 228, 255, 293, 308, 324, 331, 353, 356, 357, 374], "ζ = 1/8*": [-22, -19, -11, 22, 33, 43, 64, 85, 87, 150, 151, 179, 199, 223, 229, 252, 290, 307, 324, 332, 354, 354, 358, 374], "ζ = 1/4*": [-19, -14, 13, 36, 51, 61, 78, 86, 100, 143, 151, 173, 198, 224, 231, 245, 286, 304, 325, 334, 351, 356, 358, 371], "ζ = 3/8*": [-16, 11, 15, 42, 51, 55, 84, 90, 118, 134, 156, 170, 200, 221, 231, 241, 288, 301, 325, 335, 349, 356, 360, 367], "ζ = 1/2": [-14, 12, 19, 41, 48, 48, 84, 91, 123, 130, 160, 170, 204, 214, 231, 241, 294, 297, 325, 334, 349, 354, 363, 363]}, "(0, 0, ζ)": {"ζ = 0": [-22, -20, -20, 0, 0, 0, 60, 84, 84, 151, 151, 183, 221, 221, 223, 255, 293, 308, 308, 324, 353, 357, 357, 387], "ζ = 1/4*": [-21, -21, -19, 19, 19, 36, 61, 84, 84, 151, 151, 180, 221, 221, 222, 252, 294, 310, 310, 322, 356, 356, 356, 386], "ζ = 1/2*": [-19, -18, -18, 34, 34, 52, 81, 86, 86, 152, 152, 171, 219, 219, 219, 246, 297, 315, 315, 318, 354, 354, 361, 382], "ζ = 3/4*": [-18, -13, -13, 45, 45, 52, 87, 87, 111, 153, 153, 157, 217, 217, 218, 240, 302, 315, 320, 320, 352, 352, 366, 377], "ζ = 1": [-18, -9, -9, 49, 49, 51, 88, 88, 133, 141, 153, 153, 216, 216, 217, 236, 305, 313, 323, 323, 351, 351, 369, 374]}}, "density_of_states": {"bin_width_cm-1": 20, "percent_of_modes": [7, 1, 10, 2, 8, 2, 4, 6, 4, 3, 4, 7, 3, 0, 4, 4, 8, 9, 7, 0], "percent_imaginary": 5.8}, "mean_frequency_cm-1": null, "zero_point_energy_meV_per_atom": null, "vibrational_entropy_J_per_K_mol_atoms": null, "isochoric_heat_capacity_J_per_K_mol_atoms": null}, "ground_state": {"method": "r²SCAN", "program": "our DFT code", "energy_above_hull_meV_per_atom": 53, "magnetic_order": "none"}, "notes_on_the_results": {"notes": ["There are imaginary modes at 4 of the 4 wavevectors that were calculated. The lowest calculated mode is 26i cm⁻¹ at Γ. It has 62% of its kinetic energy on Au, 23% on Ga and 12% on S, and moves the atoms mostly along c. Au moves furthest. So the crystal would distort at 0 K, unless zero-point motion prevents it. Heat can make such a structure stable, which harmonic phonons can't show.", "The sums over the modes don't count as values, since they need every mode to be real. With every imaginary mode, which is 5.8% of all, taken as a real one of the same size, the sums over the zone give a mean frequency of 188 cm⁻¹, a zero-point energy of 35.0 meV per atom, and at 298 K an entropy of 38.3 and a heat capacity of 22.7 J/(K·mol of atoms). The lowest gap in the spectrum runs from 183 to 193 cm⁻¹."]}, "run_times": {"this_property": ["Our DFT code, r²SCAN single point (8 atoms, 288 k-points): 21 s on 4 vCPUs (AMD EPYC).", "Our DFT code, r²SCAN single point, 58 runs: from 6 s (8 atoms, 288 k-points) to 32 s (16 atoms, 144 k-points) on 16 vCPUs (AMD EPYC), summing to 18 min.", "Our DFT code, r²SCAN DFPT permittivity and Born charges with their ground state (8 atoms, 128 k-points, 9×9×9 k-mesh for the density and further k-points of its own for the field's response): 60 s on 16 vCPUs (AMD EPYC).", "phonopy, phonon spectrum and thermal properties from given force constants (8 atoms): 3 s on 4 vCPUs (AMD EPYC).", "phonopy, phonon density of states from given force constants (8 atoms): 2 s on 4 vCPUs (AMD EPYC).", "phonopy, phonon dispersion from given force constants (8 atoms): 2 s on 4 vCPUs (AMD EPYC).", "Together these used 5.1 vCPU-hours."]}}